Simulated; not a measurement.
{"material": "amorphous Zn₅₄Mg₂₂Hf₁₆Sn₈ oxide", "family": "amorphous oxide semiconductors", "design": {"base": "Zn", "second": "Hf", "second_percent": 16, "third": "Sn", "third_percent": 8, "fourth": "Mg", "fourth_percent": 22}, "nominal_atomic_percent": {"Hf": 7.14, "Mg": 9.82, "O": 55.36, "Sn": 3.57, "Zn": 24.11}, "method": "One cell of this glass, which learned potentials quenched from the melt and DFT then relaxed. One cell's values scatter about the glass's. Springs kept the hot anions from pairing. So fast a quench leaves more disorder than a real glass has, and the composition may really crystallise or unmix. VASP then calculated the cells in r²SCAN+rVV10 at one k-point, without spin. A cell counts as relaxed if no force is over 0.15 eV/Å. A learned potential proposes how the ions follow a strain or a field, and directions in which it slides are pinned. That can leave one cell's modulus a fifth too high. The moduli are Voigt's averages, an upper bound. Neighbours are counted within 1.32 times the cation's usual distance to its three nearest anions, and their means are over the cations. The mean bond length averages each kind of bond's median. The formation energy is from the elements' crystals and molecules, whose runs had their own cutoff and k-meshes, with no correction. The electrons' responses are plain r²SCAN's. The spectrum is of independent electrons on a finer mesh, with the empty bands raised by HSE06's shift. Tauc's line is fitted where α is 30,000 to 200,000 per cm, and no gap is given where it ends well below the cells' lowest transitions. The index is at 633 nm, from ε∞ in a finite field, with that spectrum's dispersion.", "check_against_measurements": {"summary": "Against measurements on dense films and bulk glasses of oxides and oxynitrides, this method's mean error, and its root-mean-square error in a change, were: density 1% low and 5% (45 cases); Young's modulus 18% low and 21% (29 cases); index 1% high and 3% (34 cases); dielectric constant κ 3% low and 37% (76 cases); Tauc gap 13% low and 23% (31 cases, and 1 with no value). Over amorphous materials of all sorts, they were 1% high and 2% for 50 bond lengths, and 1% high and 13% for 53 coordination numbers. No formation energy or thermal conductivity was compared.", "properties": {"density": {"bar": "met", "least_change_taken_as_resolved": "12%"}, "Young's modulus": {"bar": "missed, with an error in a change of 21% (23% among films), against a bar of 11% and 64% for predicting no change", "least_change_taken_as_resolved": "26%"}, "refractive index": {"bar": "missed, with an error in a change of 4.1% among films, against a bar of 3.5% and 19% for predicting no change", "least_change_taken_as_resolved": "7%"}, "dielectric constant κ": {"bar": "missed, with an error in a change of 37% (45% among films), against a bar of 15% and 90% for predicting no change", "least_change_taken_as_resolved": "57%"}, "mean bond length": {"bar": "missed, with an error in a change of 2.7% among films, against a bar of 2% and 22% for predicting no change", "least_change_taken_as_resolved": "4%"}, "mean coordination number": {"bar": "missed, with an error in a change of 13% (15% among films), against a bar of 10% and 69% for predicting no change", "least_change_taken_as_resolved": "17%"}}}, "atoms_in_the_cell": {"Hf": 8, "Mg": 10, "O": 56, "Sn": 3, "Zn": 24}, "density_g_per_cm3": 6.201, "youngs_modulus_gpa": 114.093, "mean_coordination": 4.8, "mean_bond_length_angstrom": 2.032, "formation_energy_ev_per_atom": -2.344, "bulk_modulus_gpa": 110.193, "shear_modulus_gpa": 42.975, "failures": [], "structure_from_the_learned_potential": {"cubic_cell_side_angstrom": 10.653, "positions_angstrom": {"Hf": [[0.206, 7.079, 10.334], [9.476, 0.713, 5.046], [2.521, 4.121, 1.417], [2.387, 9.001, 6.454], [10.204, 2.46, 0.013], [6.724, 9.202, 7.007], [4.877, 4.115, 9.58], [2.658, 6.154, 4.27]], "Mg": [[5.399, 3.717, 4.508], [8.908, 9.895, 10.155], [8.603, 7.58, 1.762], [8.107, 6.408, 7.665], [5.33, 6.374, 6.547], [2.699, 1.871, 10.106], [0.097, 5.351, 2.432], [3.051, 6.512, 8.866], [9.769, 8.911, 7.775], [6.214, 9.808, 1.231]], "O": [[4.34, 5.199, 7.957], [10.651, 8.413, 1.336], [6.363, 7.438, 8.052], [1.179, 5.973, 8.837], [6.486, 2.785, 8.98], [2.114, 5.648, 6.115], [4.411, 5.353, 5.009], [9.53, 5.458, 6.465], [8.128, 9.467, 1.205], [5.335, 2.053, 3.564], [5.313, 10.509, 7.694], [10.162, 0.204, 6.901], [4.054, 2.279, 8.821], [2.808, 10.641, 10.003], [7.503, 10.398, 5.426], [0.567, 3.564, 1.334], [2.756, 3.993, 10.059], [2.9, 8.28, 4.701], [6.968, 5.145, 6.334], [8.349, 1.318, 3.359], [9.684, 4.288, 3.859], [0.666, 6.86, 3.863], [4.759, 4.038, 1.16], [0.03, 9.239, 9.553], [9.763, 3.911, 9.207], [2.258, 8.032, 10.353], [5.956, 9.584, 3.14], [8.433, 7.149, 3.765], [9.59, 6.055, 0.966], [9.258, 7.11, 9.095], [2.536, 0.307, 6.671], [2.798, 2.048, 1.506], [6.809, 5.256, 9.579], [0.465, 1.615, 4.252], [6.922, 4.549, 3.494], [5.722, 8.078, 5.514], [8.446, 3.304, 0.948], [1.649, 5.958, 1.225], [6.796, 6.914, 1.273], [2.063, 4.368, 3.493], [8.034, 9.822, 8.404], [5.412, 8.936, 10.357], [8.791, 1.18, 9.884], [4.919, 2.884, 6.231], [5.829, 0.995, 0.553], [3.476, 8.091, 7.77], [0.947, 1.991, 9.267], [10.007, 9.7, 4.011], [0.947, 3.225, 6.77], [4.113, 6.755, 2.733], [0.591, 8.209, 6.622], [2.137, 9.904, 2.286], [8.478, 8.036, 6.402], [4.362, 6.22, 10.318], [0.08, 0.698, 1.135], [8.417, 2.33, 6.512]], "Sn": [[6.136, 7.111, 10.048], [1.341, 9.795, 0.381], [8.277, 5.407, 4.796]], "Zn": [[6.682, 3.265, 7.095], [1.519, 1.11, 2.687], [7.266, 2.16, 0.021], [4.625, 8.403, 3.813], [8.292, 3.182, 2.845], [4.742, 2.03, 1.809], [7.254, 8.589, 4.323], [0.988, 8.593, 3.065], [5.449, 0.943, 9.285], [8.594, 1.023, 7.969], [3.862, 9.266, 9.272], [3.469, 4.255, 6.499], [0.549, 6.25, 7.014], [0.752, 3.481, 4.766], [5.732, 5.542, 2.134], [1.05, 1.327, 7.404], [9.941, 7.939, 5.022], [1.217, 4.006, 8.754], [9.665, 3.649, 7.257], [8.528, 4.987, 10.415], [3.252, 7.145, 1.072], [9.301, 10.546, 2.264], [6.466, 0.668, 4.005], [4.135, 1.331, 7.006]]}}, "structure_relaxed_by_dft": {"cubic_cell_side_angstrom": 10.635, "positions_angstrom": {"Hf": [[0.205, 7.068, 10.335], [9.449, 0.722, 5.039], [2.526, 4.129, 1.405], [2.382, 8.99, 6.435], [10.18, 2.447, 0.023], [6.692, 9.178, 6.992], [4.883, 4.114, 9.562], [2.671, 6.156, 4.251]], "Mg": [[5.361, 3.696, 4.486], [8.879, 9.855, 10.139], [8.6, 7.559, 1.77], [8.09, 6.402, 7.658], [5.308, 6.358, 6.537], [2.696, 1.878, 10.078], [0.115, 5.323, 2.446], [3.044, 6.501, 8.853], [9.742, 8.921, 7.747], [6.2, 9.793, 1.233]], "O": [[4.335, 5.189, 7.94], [10.633, 8.413, 1.339], [6.346, 7.418, 8.032], [1.159, 5.985, 8.818], [6.492, 2.763, 8.949], [2.144, 5.683, 6.113], [4.408, 5.339, 4.991], [9.508, 5.448, 6.469], [8.108, 9.43, 1.211], [5.269, 2.028, 3.566], [5.263, 10.461, 7.701], [10.127, 0.22, 6.897], [4.064, 2.281, 8.809], [2.8, 10.63, 9.953], [7.488, 10.374, 5.423], [0.574, 3.563, 1.323], [2.754, 4.003, 10.029], [2.875, 8.28, 4.671], [6.955, 5.149, 6.339], [8.322, 1.308, 3.355], [9.672, 4.284, 3.868], [0.666, 6.84, 3.865], [4.761, 4.02, 1.155], [0.022, 9.204, 9.528], [9.748, 3.904, 9.184], [2.257, 8.018, 10.33], [5.951, 9.574, 3.137], [8.412, 7.132, 3.759], [9.599, 6.036, 0.995], [9.162, 7.096, 9.162], [2.524, 0.311, 6.643], [2.786, 2.052, 1.483], [6.789, 5.219, 9.559], [0.459, 1.61, 4.24], [6.909, 4.513, 3.507], [5.713, 8.062, 5.498], [8.45, 3.313, 0.951], [1.652, 5.96, 1.221], [6.811, 6.877, 1.27], [2.048, 4.368, 3.479], [8.003, 9.804, 8.386], [5.4, 8.904, 10.356], [8.767, 1.162, 9.882], [4.906, 2.881, 6.216], [5.832, 0.987, 0.549], [3.476, 8.064, 7.733], [0.942, 1.998, 9.254], [9.992, 9.678, 4.018], [0.977, 3.236, 6.757], [4.119, 6.741, 2.73], [0.59, 8.208, 6.62], [2.152, 9.891, 2.266], [8.464, 8.014, 6.401], [4.372, 6.205, 10.295], [0.083, 0.7, 1.13], [8.401, 2.328, 6.47]], "Sn": [[6.155, 7.092, 10.03], [1.347, 9.781, 0.369], [8.255, 5.398, 4.796]], "Zn": [[6.671, 3.272, 7.074], [1.519, 1.113, 2.678], [7.26, 2.178, 0.033], [4.611, 8.409, 3.802], [8.3, 3.175, 2.848], [4.723, 2.007, 1.792], [7.254, 8.586, 4.304], [1.0, 8.582, 3.063], [5.451, 0.937, 9.27], [8.55, 1.034, 7.963], [3.878, 9.255, 9.233], [3.445, 4.237, 6.495], [0.551, 6.239, 6.98], [0.758, 3.472, 4.76], [5.743, 5.521, 2.138], [1.046, 1.322, 7.404], [9.929, 7.916, 5.015], [1.212, 4.017, 8.747], [9.654, 3.633, 7.242], [8.523, 5.0, 10.391], [3.272, 7.142, 1.061], [9.287, 10.514, 2.261], [6.44, 0.678, 4.018], [4.121, 1.335, 6.99]]}}, "run_times": ["melt and quench on the learned potential PET-MAD-S 1.6 (with VASP's single points, to correct its pressure), 6 runs (98 to 101 atoms): 1,991 to 5,201 s each on 16 vCPUs (AMD EPYC, Intel Xeon).", "r²SCAN+rVV10 relaxation in VASP, 6 runs (98 to 101 atoms): 568 to 3,363 s each on 16 vCPUs (AMD EPYC, Intel Xeon).", "r²SCAN response to a field in VASP, 4 runs (98 to 101 atoms): 1,677 to 2,306 s each on 16 vCPUs (AMD EPYC, Intel Xeon).", "r²SCAN+rVV10 force constants in VASP, 4 runs (98 to 101 atoms): 816 to 1,971 s each on 16 vCPUs (AMD EPYC, Intel Xeon).", "r²SCAN+rVV10 elastic constants in VASP, 6 runs (98 to 101 atoms): 1,445 to 4,020 s each on 16 vCPUs (AMD EPYC, Intel Xeon).", "HSE06 levels in VASP, 4 runs (98 to 101 atoms): 159 to 260 s each on 16 vCPUs (AMD EPYC, Intel Xeon).", "r²SCAN optical spectrum in VASP, 4 runs (98 to 101 atoms): 932 to 2,188 s each on 16 vCPUs (AMD EPYC, Intel Xeon)."]}